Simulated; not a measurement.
{"formula": "V3Mo3Al2", "space_group": "R32", "property": "plasma frequency and Fermi velocity", "method": {"name": "r²SCAN", "program": "The DFT code and BoltzTraP2 26.3.1", "known_error": "In our tests on 28 metals, its plasma frequencies missed the measured ones by 13% in the median and were mostly too high, most of all in the magnets Fe and FeSn, at 1.7 and 2.6 times the measured."}, "notes": ["BoltzTraP2 interpolated the bands from 512 irreducible k-points. The sums over the Fermi surface are at 300 K, without spin–orbit coupling. The plasma frequency is Drude's, unscreened. All electrons are taken to have one mean free path λ, which isn't calculated. Correlations that make electrons heavier are left out.", "These are the figures of the magnetic order that is given, and can change much with that order."], "caution": "The crystal's structure or ground state is in some doubt; see the notes after the results.", "structure": {"cell": {"a": 6.888, "c": 8.394}, "sites": [["V", "9d", 0.2556, 0, 0], ["Mo", "9e", 0.7501, 0, 0.5], ["Al", "6c", 0, 0, 0.2452]], "relaxed_in": "r²SCAN", "starting_structure": "a calculated one from the Open Quantum Materials Database"}, "values": {"plasma_frequency_eV": 2.37, "rms_fermi_velocity_1e5_m_per_s": 2.25, "resistivity_times_mean_free_path_1e-16_ohm_m2": 21.4, "lowest_plasma_frequency_eV": 2.37, "highest_plasma_frequency_eV": 2.39, "resistivity_times_mean_free_path_along_best_axis_1e-16_ohm_m2": 20.6, "resistivity_times_mean_free_path_along_worst_axis_1e-16_ohm_m2": 21.9, "spin_polarisation_of_current_percent": -39}, "ground_state": {"method": "r²SCAN", "program": "dft", "energy_above_hull_meV_per_atom": 15, "magnetic_order": "ferromagnetic"}, "notes_on_the_results": {"notes": ["The plasma frequency is 2.37 eV in the ab plane and 2.39 along c, with a root mean square of 2.37.", "The resistivity times λ is 21.9 × 10⁻¹⁶ Ω m² in the ab plane and 20.6 along c, with a harmonic mean of 21.4.", "The mean plasma frequency is 1.31 eV for the majority spin and 1.98 eV for the minority spin, which add in squares. In these sums the two spins have 0.18 and 0.43 states per eV and atom, with root-mean-square velocities of 2.27 and 2.23 × 10⁵ m/s. With one relaxation time, the current's spin polarisation is 39%, in favour of the minority spin.", "The remaining notes are on the crystal's structure and ground state.", "DFT often gives a metal weak moments that the real one lacks, so this one's may not be real."]}, "run_times": {"this_property": ["r²SCAN single point with band energies, 5 runs (8 atoms, 864 k-points, spin-polarised): from 20 s (bands at 88 k-points) to 30 s (bands at 320 k-points) on 16 vCPUs (AMD EPYC), summing to 2.1 min.", "BoltzTraP2, band interpolation and Boltzmann transport, 3 runs (8 atoms): from 5 s (20 bands, 88 irreducible k-points) to 7 s (19 bands, 512 irreducible k-points) on 4 vCPUs (AMD EPYC), summing to 18 s.", "Together these used 36 vCPU-minutes."]}}